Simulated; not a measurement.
{"formula": "Tl3SbS4", "space_group": "P-1", "property": "second-order optical susceptibility", "method": {"name": "the symmetry of the structure as r²SCAN+rVV10 relaxed it, within 0.03 Å", "program": "dft", "known_error": "It is exact for that structure, but the relaxation can lose a weak distortion, and can't find one that the starting structure's symmetry forbids."}, "notes": ["The values leave out spin–orbit coupling.", "The remaining notes are on the crystal's structure and ground state.", "A measured crystal that otherwise matches it is reported with a distortion to a lower symmetry, which the calculated one lacks.", "The gap in r²SCAN+rVV10 is typically 20 to 30% too narrow, by our tests."], "structure": {"cell": {"a": 6.261, "b": 6.353, "c": 11.623, "alpha": 94.55, "beta": 98.6, "gamma": 103.88}, "sites": [["Tl", "2i", 0.0409, 0.0566, 0.2875], ["Tl", "2i", 0.2281, 0.7766, 0.006], ["Tl", "2i", 0.291, 0.7611, 0.4867], ["Sb", "2i", 0.442, 0.4784, 0.7567], ["S", "2i", 0.1866, 0.5456, 0.2289], ["S", "2i", 0.2444, 0.3135, 0.5683], ["S", "2i", 0.2816, 0.2978, 0.9037], ["S", "2i", 0.4433, 0.8485, 0.7732]], "relaxed_in": "r²SCAN+rVV10", "starting_structure": "a measured one from the Crystallography Open Database"}, "values": {"powder_d_pm_per_V": 0.0, "largest_d_with_pump_and_harmonic_polarised_alike_pm_per_V": 0.0}, "ground_state": {"method": "r²SCAN+rVV10", "program": "dft", "energy_above_hull_meV_per_atom": 0, "magnetic_order": "none"}, "notes_on_the_results": {"notes": ["It is zero, since the crystal has an inversion centre.", "The remaining notes are on the crystal's structure and ground state.", "The crystal's relaxation began in space group P1 with 16 atoms in the primitive cell, and ended within 0.03 Å of the higher symmetry of space group P-1."]}}